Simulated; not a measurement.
{"formula": "Sr3Be2O5", "space_group": "P2_1/c", "property": "Seebeck coefficient against doping and temperature", "of": {"carriers": "electrons"}, "method": {"name": "Boltzmann equation at a constant relaxation time, on HSE06's bands with spin–orbit coupling, as our own script fitted them to its levels and r²SCAN's", "program": "The DFT code and BoltzTraP2 26.3.1", "known_error": "In our only tests with gaps over 1 eV in r²SCAN, on three oxides and TiCoSb, whose gaps reach 2.2 eV, it fell short of all 14 measured coefficients, typically by a third. Our checks add no k-points between the lines that a note describes, so a value can occasionally be off by several times what they show, above all where many bands cross near an edge, as in a supercell."}, "notes": ["Each mass is that of one parabolic band with as many electrons and the same conductivity or Seebeck coefficient.", "The values without an axis are for grains of all orientations side by side. In so low a symmetry the axes are the conductivity's principal ones, which are found anew at each doping and temperature.", "While one sign of carrier conducts, the coefficient depends on how the relaxation time changes with energy, and not on its length. The second set of values has scattering in proportion to the density of states, which in doped crystals missed measurements by more, nearly always falling short, and sometimes had the wrong sign.", "The highest power factor is sought among the dopings of 10¹⁷ to 10²¹ per cm³ that give the coefficient the carriers' own sign, and leave the Fermi level within 0.5 eV of the gap.", "Doping only moves the Fermi level in the static crystal's bands, which is crude at 10²¹ per cm³. Phonon drag and polarons are left out, and whether the crystal can be so doped or so heated isn't calculated.", "The remaining notes are on the crystal's structure and ground state.", "The gap in r²SCAN is typically 20 to 30% too narrow, by our tests."], "values": {"net_doping_per_cm3": [1e+18, 1e+19, 1e+20, 1e+21], "seebeck_coefficient_microvolt_per_K": {"300 K": [-387, -198, -61, null], "600 K": [-478, -283, -113, null], "900 K": [-532, -336, -155, null]}, "seebeck_coefficient_with_scattering_by_density_of_states_microvolt_per_K": {"300 K": [-341, -157, -38, null], "600 K": [-430, -236, -77, null], "900 K": [-481, -286, -111, null]}, "seebeck_coefficient_by_axis_microvolt_per_K": {"best conducting": {"300 K": [-387, -198, -62, null], "600 K": [-479, -284, -114, null], "900 K": [-533, -337, -156, null]}, "second": {"300 K": [-386, -197, -61, null], "600 K": [-477, -282, -113, null], "900 K": [-531, -335, -154, null]}, "third": {"300 K": [null, null, -60, null], "600 K": [-477, -282, -112, null], "900 K": [-531, -334, -153, null]}}, "conductivity_over_relaxation_time_1e18_per_ohm_m_s": {"300 K": [0.065, 0.65, 6.2, null], "600 K": [0.063, 0.63, 6.1, null], "900 K": [0.061, 0.61, 5.9, null]}, "conductivity_over_relaxation_time_by_axis_1e18_per_ohm_m_s": {"best conducting": {"300 K": [0.09, 0.89, 8.6, null], "600 K": [0.087, 0.87, 8.4, null], "900 K": [0.085, 0.85, 8.3, null]}, "second": {"300 K": [0.055, 0.55, 5.1, null], "600 K": [0.053, 0.53, 5.0, null], "900 K": [0.051, 0.51, 4.9, null]}, "third": {"300 K": [null, null, 4.8, null], "600 K": [0.049, 0.49, 4.7, null], "900 K": [0.048, 0.48, 4.6, null]}}, "fermi_level_above_the_conduction_band_bottom_eV": {"300 K": [-0.05, 0.02, 0.17, null], "600 K": [-0.16, -0.03, 0.16, null], "900 K": [-0.29, -0.1, 0.13, null]}, "conductivity_mass_in_electron_masses": {"300 K": [0.43, 0.43, 0.46, null], "600 K": [0.45, 0.45, 0.47, null], "900 K": [0.46, 0.46, 0.48, null]}, "seebeck_mass_in_electron_masses": {"300 K": [0.44, 0.44, 0.45, null], "600 K": [0.44, 0.44, 0.45, null], "900 K": [0.45, 0.45, 0.46, null]}, "highest_power_factor_over_relaxation_time_1e10_W_per_m_K2_s": {"300 K": 2.8, "600 K": 7.9, "900 K": 14}, "doping_at_that_power_factor_per_cm3": {"300 K": 3e+19, "600 K": 7e+19, "900 K": 1e+20}, "seebeck_coefficient_at_that_power_factor_microvolt_per_K": {"300 K": -132, "600 K": -132, "900 K": -130}, "gap_of_these_bands_eV": 5.45}, "structure": {"cell": {"a": 3.715, "b": 9.599, "c": 7.902, "beta": 99.15}, "sites": [["Sr", "2a", 0, 0, 0], ["Sr", "4e", 0.4299, 0.1811, 0.6572], ["Be", "4e", 0.131, 0.6066, 0.1447], ["O", "2c", 0, 0, 0.5], ["O", "4e", 0.0087, 0.7396, 0.6217], ["O", "4e", 0.422, 0.5599, 0.2961]], "relaxed_in": "r²SCAN", "starting_structure": "a calculated one from the Open Quantum Materials Database"}, "ground_state": {"method": "r²SCAN", "program": "dft", "energy_above_hull_meV_per_atom": 3, "magnetic_order": "none"}, "notes_on_the_results": {"notes": ["The bands are r²SCAN's, corrected by a fit to HSE06's own levels at 39 k-points. Near the edges the fit misses a point that is left out of it by about 5 meV, on average.", "The bands have a gap of 5.45 eV, against a gap of 4.54 eV in r²SCAN with spin–orbit coupling.", "Within 0.3 eV of their bottom, the conduction bands have minima at Γ (one valley).", "The sums count the calculated bands' states within 1.2 eV of the band edges, with BoltzTraP2's limit on the Fermi function's argument (fd._FD_XMAX) set to 60. For the second set, our script finds the mean squared velocity at each energy in bins of 0.005 meV, on up to eight randomly shifted k-meshes.", "BoltzTraP2 interpolated the bands from 543 k-points that symmetry leaves distinct, and misses further points near the edges by about 1 meV. The crystal's lattice planes lie up to 9.6 Å apart, so each k-point near a band edge was put on a line of 12 across the zone, at right angles to those planes. As a check, the sums were repeated with lines of half as many, and with a Fourier series that is smoother from one line to the next, each time with other random shifts. That changes the given tables of Seebeck coefficients and conductivities by 4% or less, with a coefficient's size taken as at least 86 μV/K and at most 500. Any that it changes by over 5%, or doesn't give, is null, as is an axis's coefficient wherever its conductivity is. So is any mass or power factor that rests on one, or itself changes by over 10%, or whose best doping isn't settled.", "A Seebeck coefficient is also null where the Fermi level would lie over 0.5 eV beyond the gap, which wasn't calculated."]}, "run_times": {"this_property": ["r²SCAN+SOC single point with band energies, 5 runs (20 atoms, 36 k-points): from 15 s (bands at 7 k-points) to 50 s (bands at 50 k-points) on 16 vCPUs (Intel Xeon), summing to 2.9 min.", "Gaussian-process model of a hybrid's correction to the bands, 3 runs: 2 to 3 s each on 4 vCPUs (AMD EPYC), summing to 7 s.", "HSE06+SOC single point with band energies, 2 runs (20 atoms, 20 k-points, light settings): 92 s (bands at 12 k-points) and 2.9 min (bands at 18 k-points) on 16 vCPUs (Intel Xeon).", "r²SCAN+SOC single point with band energies, 4 runs (20 atoms, 36 k-points): from 44 s to 88 s (both of those: bands at 90 k-points) on 16 vCPUs (Intel Xeon), summing to 4.2 min.", "BoltzTraP2, band interpolation and Boltzmann transport, 3 runs (20 atoms, 21 bands): from 38 s (543 irreducible k-points) to 46 s (339 irreducible k-points) on 4 vCPUs (AMD EPYC), summing to 2.1 min.", "BoltzTraP2, band interpolation and search for valleys (20 atoms, 21 bands, 188 irreducible k-points): 3 s on 4 vCPUs (AMD EPYC).", "Together these used 3.2 vCPU-hours."]}}